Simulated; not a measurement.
{"formula": "Zn3BeO4", "space_group": "Pmn2_1", "property": "spin–orbit splittings at the band edges", "method": {"name": "r²SCAN with spin–orbit coupling", "program": "dft", "known_error": "In our tests on 11 semiconductors with no atom heavier than tellurium, r²SCAN's split-off energies were typically 5% under the measured ones (in Carrier and Wei, arXiv:cond-mat/0403409), while its gaps are usually too narrow, and its spin splittings have had only one test against measurement (Sakano et al., arXiv:1205.3005)."}, "notes": ["The bands, and so the gap, were made self-consistent with spin–orbit coupling, with no atom moved.", "The remaining notes are on the crystal's structure and ground state.", "The gap of an oxide of Zn, Cd, In or tetravalent Sn in r²SCAN is often half the real one."], "caution": "The crystal's structure or ground state is in some doubt; see the notes after the results.", "values": {"r²SCAN_gap_without_the_coupling_eV": 2.21, "r²SCAN_gap_with_the_coupling_eV": 2.21, "valence_top_at": "Γ", "conduction_bottom_at": "Γ", "valence_spin_splitting_meV": 0, "valence_spin_splitting_coefficient_α_eV_Å": "under 0.05", "conduction_spin_splitting_meV": 0, "conduction_spin_splitting_coefficient_α_eV_Å": "under 0.05"}, "structure": {"cell": {"a": 6.163, "b": 5.35, "c": 5.011}, "sites": [["Zn", "2a", 0, 0.1536, 0], ["Zn", "4b", 0.2476, 0.3283, 0.4978], ["Be", "2a", 0, 0.8273, 0.4965], ["O", "2a", 0, 0.1199, 0.6065], ["O", "2a", 0, 0.8229, 0.1689], ["O", "4b", 0.223, 0.6817, 0.6047]], "relaxed_in": "r²SCAN", "starting_structure": "a calculated one from the Alexandria database"}, "ground_state": {"method": "r²SCAN", "program": "dft", "energy_above_hull_meV_per_atom": 23, "magnetic_order": "none"}, "notes_on_the_results": {"notes": ["Without the coupling, neither edge is a threefold level that lies clear of the other bands, so no split-off energy is given.", "Spins at the valence edge: the band's two branches lie within 1 meV of each other. Near Γ they have no splitting that is linear in k, or one with a coefficient under 0.05 eV Å.", "Spins at the conduction edge: the band's two branches lie within 1 meV of each other. Near Γ they have no splitting that is linear in k, or one with a coefficient under 0.05 eV Å.", "The remaining notes are on the crystal's structure and ground state.", "Learned potentials relaxed some other structures of this formula and put them higher, and DFT didn't calculate them, so one may still be lower."]}, "run_times": {"this_property": ["r²SCAN+SOC single point with band energies (16 atoms, 72 k-points, with a search for the band edges over many further k-points): 91 s on 16 vCPUs (AMD EPYC)."]}}